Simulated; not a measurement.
{"material": "amorphous SiO₂/largely crystalline HfO₂ with an oxide layer of 50% Ac and 50% Tl, at 3.6×10¹⁴ cations/cm²", "family": "thinner and thicker dipole layers between amorphous silica and largely crystalline hafnia", "design": {"dopant": "Ac", "codopant": "Tl", "share": 50, "cations": 4}, "added_cations_1e14_per_cm2": {"Ac": 1.81, "Tl": 1.81}, "method": "Learned potentials made this structure. NEP89 quenched the two films, and PET-MAD relaxed them, and then, with every mass set to 25 u, melted the middle of the stack at 5000 K, held it at 3200 K for 4.5 ps, cooled it to 1400 K in 9 ps and then to 100 K, and relaxed it. r²SCAN at 500 eV (PAW, Γ point, dipole correction) then relaxed it for up to 12 steps, towards 0.12 eV/Å. Atoms tagged 0 stayed where the potentials put them, and those tagged 2 moved as one body. The undoped stacks' and crystalline oxides' values were calculated beforehand in the DFT code, with the same PAW files. A threshold shift is the vacuum step of a blank, which is the same stack with a layer of HfO₂, less this stack's. The blank's layer has as many cations as this one. What HSE06 adds to the blank is taken from a blank with eight. No cell was tested for whether bonds still join the silica to the hafnia.", "check_against_measurements": "At this dose the method failed its check. With La, Al and Y, mean shifts from the blank were 0.165 V off, where predicting no shift gives 0.166, though the three came out in the measured order. From the stack with no layer, which wasn't the check's zero, they were 0.05 V off. The measured values were interpolated or scaled from other doses, and the other elements and quantities are unchecked at this one. No measured shift was compared for Ac. No measured shift was compared for Tl.", "limits": "There is no silicon channel, gate metal or fixed charge, and the layer was put at the interface by hand. The potentials have no explicit long-range electrostatics. PET-MAD's energies favour large dipoles more than r²SCAN's do, so it probably exaggerates differences between layers. The slab's free faces can set its gap. The melt's height is fixed by an assumed volume for each oxide, which the added thickness mostly repeats.", "note": "This is one small glass. Its step scatters from glass to glass by 0.6 to 1.2 V, depending on the layer, so only the mean of many is a prediction. A state's shares are as the DFT code divides it among the atoms, and another division would give other shares.", "zero_of_the_shifts": "The blank only adds HfO₂ to HfO₂, which should shift nothing, yet its vacuum step lies 0.21 ± 0.05 V from that of the stack with no layer, for an unknown cause. So the zero of these shifts is unsure by about that much, and those from the blank were mostly more negative than the measured ones.", "threshold_shift_of_all_cells_V": {"mean": -0.551, "standard_error": 0.073, "cells": 127, "mean_from_the_stack_with_no_layer": -0.332}, "r2SCAN": {"vacuum_step_hafnia_less_silica_eV": -0.974, "slab_gap_eV": 3.571, "highest_filled_state_shares": {"O": 0.76, "Si": 0.01, "Hf": 0.05, "Tl": 0.16, "Ac": 0.02}, "lowest_empty_state_shares": {"O": 0.34, "Si": 0.01, "Hf": 0.32, "Tl": 0.29, "Ac": 0.04}, "threshold_shift_V": -0.369, "largest_force_left_eV_per_angstrom": 0.119, "dopants": {"Ac": {"effective_coordination_number": 4.96, "oxygen_bond_angstrom": 2.445, "share_of_its_oxygens_on_Si": 0.1, "share_of_its_oxygens_on_Hf": 1.0}, "Tl": {"effective_coordination_number": 2.91, "oxygen_bond_angstrom": 2.549, "share_of_its_oxygens_on_Si": 0.8, "share_of_its_oxygens_on_Hf": 0.4}}, "Si_O_Si_bridges": 42, "oxygens_on_one_Si": 12, "O_O_bonds": 0}, "structure_from_the_learned_potentials": {"cell_angstrom": [10.5, 10.5, 28.0], "elements": "O O O O O Si Si O Si Si Si O Si Si O O O Si O Si Si O O Si Si Si O O O O O Si O O O O O O O O Si O O O Si O O O O O O O O Si O O O Si Si O Si Si Si O Si O Si O O O O O Hf O O O Hf O Hf O O O O O O O Hf O O O Hf Hf O O O O Hf O O O O O O Hf Hf O Hf O Hf O O Hf O O Hf Hf O O Hf O Hf O Hf O Hf O Hf O O Hf O Hf O O Hf O O O O O O O Hf Hf Tl O O Ac Ac O O Tl", "tags": "10101100000011110010110100110001001100111010000101011100101101001011011021122222121211221221222121211111111222211122211221121112221212122121121111111111", "positions_angstrom": [[10.211, 6.292, 12.307], [6.463, 9.793, 5.299], [7.59, 5.42, 12.439], [7.145, 3.904, 5.68], [2.757, 4.078, 12.71], [9.454, 0.83, 9.096], [5.062, 9.721, 6.137], [4.737, 3.018, 6.223], [2.286, 0.317, 6.217], [1.471, 7.931, 7.486], [6.609, 5.971, 8.572], [3.157, 4.156, 7.953], [3.293, 5.361, 11.82], [9.17, 5.092, 12.04], [1.392, 8.248, 9.077], [3.945, 2.239, 14.166], [5.326, 6.929, 8.198], [5.747, 4.28, 6.415], [1.536, 2.004, 13.158], [3.699, 2.698, 7.413], [1.384, 9.59, 10.006], [3.839, 1.822, 11.488], [3.79, 0.089, 5.581], [3.026, 2.438, 12.795], [8.681, 3.822, 6.248], [6.807, 9.943, 8.566], [10.406, 10.268, 9.845], [5.454, 10.086, 12.213], [4.597, 8.189, 6.027], [6.177, 4.528, 7.966], [0.676, 4.201, 8.592], [3.373, 1.563, 9.888], [8.748, 3.639, 7.868], [8.982, 10.395, 5.36], [2.781, 6.684, 12.513], [6.81, 5.936, 10.127], [1.889, 9.407, 6.928], [8.011, 6.479, 7.852], [9.714, 2.25, 9.809], [7.806, 0.614, 9.177], [2.154, 4.152, 9.215], [4.516, 2.015, 8.632], [8.454, 0.689, 13.554], [9.978, 0.842, 7.576], [9.97, 1.032, 5.96], [5.452, 10.163, 7.676], [8.366, 7.775, 5.537], [2.195, 2.666, 9.852], [2.732, 6.909, 7.233], [1.515, 9.091, 11.509], [0.962, 0.732, 5.353], [7.538, 8.954, 14.509], [2.667, 0.112, 9.692], [3.502, 2.428, 15.734], [9.45, 2.54, 5.601], [2.49, 1.681, 7.09], [5.931, 7.531, 12.008], [7.912, 9.303, 5.878], [6.374, 9.015, 11.479], [6.333, 9.09, 9.85], [9.066, 6.73, 6.592], [6.308, 6.004, 11.641], [4.341, 6.862, 6.888], [4.889, 5.607, 5.983], [8.506, 9.562, 13.341], [9.337, 5.275, 5.91], [9.709, 3.744, 9.186], [7.957, 9.216, 11.858], [0.046, 7.358, 6.922], [2.645, 5.221, 10.321], [9.256, 4.664, 10.444], [7.828, 9.237, 7.512], [9.729, 9.351, 21.161], [1.962, 8.559, 14.406], [3.941, 9.527, 18.942], [0.342, 0.601, 20.881], [7.061, 7.6, 22.252], [5.909, 2.351, 22.691], [4.47, 2.349, 21.172], [3.101, 9.342, 22.634], [6.383, 0.255, 17.941], [0.657, 5.851, 22.697], [2.111, 5.286, 17.746], [5.91, 5.854, 22.691], [4.925, 5.164, 11.813], [6.272, 1.115, 15.5], [7.062, 4.102, 22.257], [3.1, 5.846, 22.645], [1.963, 2.889, 15.834], [0.343, 4.099, 20.885], [9.726, 2.351, 21.164], [0.371, 6.011, 16.999], [3.064, 0.599, 20.686], [5.59, 4.099, 20.875], [3.101, 2.341, 22.65], [10.106, 2.276, 15.394], [9.728, 5.851, 21.16], [4.412, 2.243, 18.991], [0.658, 2.348, 22.701], [9.626, 2.126, 18.89], [7.462, 3.2, 16.543], [1.524, 7.724, 17.17], [9.599, 5.924, 19.011], [1.058, 7.754, 12.831], [3.366, 4.093, 18.574], [3.82, 1.094, 16.654], [0.493, 2.403, 17.367], [5.591, 7.597, 20.866], [4.472, 5.847, 21.171], [3.067, 7.587, 20.685], [8.348, 2.355, 22.629], [8.157, 7.382, 18.432], [9.967, 8.947, 13.596], [9.966, 4.146, 17.29], [1.81, 7.596, 22.27], [1.808, 4.096, 22.277], [8.317, 4.101, 20.672], [0.654, 5.356, 15.119], [8.154, 1.882, 15.138], [8.317, 0.605, 20.672], [7.058, 0.602, 22.254], [9.334, 7.42, 16.807], [0.629, 3.569, 14.196], [8.348, 9.352, 22.622], [5.844, 2.147, 17.367], [8.573, 0.337, 16.498], [8.218, 0.638, 18.67], [3.065, 4.089, 20.693], [0.658, 9.349, 22.698], [4.474, 9.347, 21.163], [1.219, 0.444, 17.543], [1.81, 0.597, 22.273], [6.486, 8.17, 17.361], [0.345, 7.602, 20.876], [8.277, 4.142, 18.47], [5.91, 9.351, 22.684], [8.349, 5.855, 22.624], [9.532, 3.829, 13.035], [8.319, 7.599, 20.669], [9.062, 9.341, 18.935], [7.12, 5.662, 18.271], [5.588, 0.601, 20.87], [2.968, 0.717, 18.553], [6.786, 9.695, 16.161], [4.29, 8.995, 14.166], [4.44, 5.672, 19.088], [1.928, 2.612, 18.694], [0.315, 9.309, 15.967], [3.777, 7.489, 17.835], [4.361, 3.533, 16.639], [7.088, 2.494, 18.905], [6.603, 1.772, 11.766]]}, "structure_after_r2SCAN": {"cell_angstrom": [10.5, 10.5, 28.0], "elements": "O O O O O Si Si O Si Si Si O Si Si O O O Si O Si Si O O Si Si Si O O O O O Si O O O O O O O O Si O O O Si O O O O O O O O Si O O O Si Si O Si Si Si O Si O Si O O O O O Hf O O O Hf O Hf O O O O O O O Hf O O O Hf Hf O O O O Hf O O O O O O Hf Hf O Hf O Hf O O Hf O O Hf Hf O O Hf O Hf O Hf O Hf O Hf O O Hf O Hf O O Hf O O O O O O O Hf Hf Tl O O Ac Ac O O Tl", "tags": "10101100000011110010110100110001001100111010000101011100101101001011011021122222121211221221222121211111111222211122211221121112221212122121121111111111", "positions_angstrom": [[10.374, 6.211, 12.265], [6.463, 9.793, 5.299], [7.727, 5.376, 12.435], [7.145, 3.904, 5.68], [2.902, 3.931, 12.66], [9.473, 0.807, 9.105], [5.062, 9.721, 6.137], [4.737, 3.018, 6.223], [2.286, 0.317, 6.217], [1.471, 7.931, 7.486], [6.609, 5.971, 8.572], [3.157, 4.156, 7.953], [3.437, 5.241, 11.8], [9.31, 5.031, 12.048], [1.378, 8.226, 9.066], [4.253, 2.101, 13.978], [5.326, 6.929, 8.198], [5.747, 4.28, 6.415], [1.768, 1.804, 13.043], [3.699, 2.698, 7.413], [1.422, 9.574, 9.981], [3.994, 1.722, 11.355], [3.79, 0.089, 5.581], [3.233, 2.288, 12.695], [8.681, 3.822, 6.248], [6.807, 9.943, 8.566], [10.441, 10.257, 9.854], [5.624, 10.014, 12.246], [4.597, 8.189, 6.027], [6.177, 4.528, 7.966], [0.676, 4.201, 8.592], [3.396, 1.521, 9.827], [8.748, 3.639, 7.868], [8.982, 10.395, 5.36], [2.968, 6.572, 12.493], [6.875, 5.903, 10.112], [1.889, 9.407, 6.928], [8.011, 6.479, 7.852], [9.731, 2.233, 9.801], [7.824, 0.596, 9.183], [2.159, 4.116, 9.219], [4.516, 2.015, 8.632], [8.697, 0.569, 13.33], [9.978, 0.842, 7.576], [9.97, 1.032, 5.96], [5.452, 10.163, 7.676], [8.366, 7.775, 5.537], [2.21, 2.621, 9.842], [2.732, 6.909, 7.233], [1.679, 9.046, 11.45], [0.962, 0.732, 5.353], [7.779, 8.828, 14.356], [2.681, 0.086, 9.594], [3.857, 2.28, 15.559], [9.45, 2.54, 5.601], [2.49, 1.681, 7.09], [6.019, 7.454, 11.997], [7.912, 9.303, 5.878], [6.486, 8.933, 11.458], [6.342, 9.064, 9.833], [9.066, 6.73, 6.592], [6.427, 5.931, 11.644], [4.341, 6.862, 6.888], [4.889, 5.607, 5.983], [8.723, 9.439, 13.177], [9.337, 5.275, 5.91], [9.717, 3.726, 9.182], [8.096, 9.055, 11.729], [0.046, 7.358, 6.922], [2.722, 5.143, 10.327], [9.302, 4.64, 10.443], [7.828, 9.237, 7.512], [10.167, 9.12, 20.952], [2.206, 8.519, 14.262], [4.364, 9.33, 18.736], [0.78, 0.37, 20.673], [7.499, 7.37, 22.043], [6.347, 2.12, 22.482], [4.908, 2.118, 20.963], [3.539, 9.111, 22.425], [6.716, 0.104, 17.762], [1.095, 5.62, 22.488], [2.503, 5.093, 17.602], [6.348, 5.623, 22.482], [5.067, 5.041, 11.796], [6.611, 1.01, 15.319], [7.5, 3.87, 22.048], [3.538, 5.615, 22.436], [2.324, 2.754, 15.664], [0.781, 3.868, 20.676], [10.164, 2.12, 20.955], [0.757, 5.806, 16.851], [3.502, 0.368, 20.478], [6.028, 3.868, 20.667], [3.539, 2.11, 22.441], [10.465, 2.046, 15.242], [10.166, 5.62, 20.951], [4.824, 2.039, 18.791], [1.096, 2.117, 22.492], [10.018, 1.885, 18.693], [7.86, 3.054, 16.362], [1.848, 7.521, 16.99], [10.038, 5.705, 18.811], [1.265, 7.669, 12.745], [3.755, 3.877, 18.387], [4.187, 0.936, 16.446], [0.902, 2.178, 17.2], [6.029, 7.366, 20.657], [4.91, 5.616, 20.962], [3.505, 7.356, 20.477], [8.786, 2.124, 22.42], [8.541, 7.173, 18.227], [10.181, 8.836, 13.454], [10.382, 3.911, 17.1], [2.248, 7.365, 22.062], [2.246, 3.865, 22.068], [8.755, 3.87, 20.464], [1.033, 5.192, 14.948], [8.512, 1.721, 14.967], [8.755, 0.374, 20.463], [7.496, 0.371, 22.046], [9.678, 7.134, 16.598], [0.906, 3.423, 14.058], [8.786, 9.121, 22.413], [6.235, 2.007, 17.176], [8.865, 0.156, 16.31], [8.574, 0.419, 18.468], [3.503, 3.858, 20.484], [1.096, 9.118, 22.49], [4.912, 9.116, 20.954], [1.628, 0.235, 17.36], [2.248, 0.366, 22.064], [6.921, 8.014, 17.212], [0.783, 7.371, 20.668], [8.7, 3.931, 18.269], [6.348, 9.12, 22.476], [8.787, 5.624, 22.415], [9.718, 3.747, 13.001], [8.757, 7.368, 20.461], [9.484, 9.129, 18.7], [7.543, 5.447, 18.099], [6.026, 0.37, 20.661], [3.38, 0.505, 18.356], [6.991, 9.545, 15.986], [4.459, 8.923, 14.158], [4.872, 5.415, 18.891], [2.33, 2.391, 18.528], [0.512, 9.128, 15.896], [4.1, 7.254, 17.692], [4.744, 3.372, 16.435], [7.501, 2.293, 18.711], [6.715, 1.73, 11.821]]}, "run_times": ["melt and quench of 2 cells with the learned potential PET-MAD, 64 runs (152 atoms): 2,760 to 8,044 s each on 4 vCPUs (AMD EPYC).", "r²SCAN relaxation, 127 runs (152 atoms): 263 to 1,882 s each on 16 vCPUs (AMD EPYC, Intel Xeon).", "HSE06 single point, 4 runs (152 atoms): 665 to 1,235 s each on 16 vCPUs (AMD EPYC, Intel Xeon)."]}